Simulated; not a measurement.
{"formula": "CoCm7Cl12", "space_group": "R-3", "property": "altermagnetism and spin splitting", "method": {"name": "r²SCAN+U+rVV10 (U = 2.3 eV on Co)", "program": "dft", "known_error": "Its classing of a given order agreed with a second analysis for all 137 antiferromagnets in our tests, so it is as sure as the calculated order and structure."}, "notes": ["The values leave out spin–orbit coupling.", "The remaining notes are on the crystal's structure and ground state.", "Nearly all the compounds of Cm from which the hull is built are copies of like elements' compounds, so a missing competing phase is likelier than usual.", "The ground state's band edges weren't searched for again with spin–orbit coupling, so its gap with that may be too wide. The ground state's two gaps alone don't show whether spin–orbit coupling has inverted the bands.", "In our tests on five chlorides and bromides, the gap in r²SCAN with a U was up to 1.5 eV too narrow.", "r²SCAN+U+rVV10 can choose the wrong magnetic order, or give one to a crystal that really has none."], "caution": "The crystal's structure or ground state is in some doubt; see the notes after the results.", "values": {"is_altermagnet": false, "largest_spin_moment_within_a_sphere_μB": 6.67}, "structure": {"cell": {"a": 14.184, "c": 10.138}, "sites": [["Co", "3a", 0, 0, 0], ["Cm", "3b", 0, 0, 0.5], ["Cm", "18f", 0.0409, 0.1686, 0.8531], ["Cl", "18f", 0.0198, 0.584, 0.6593], ["Cl", "18f", 0.0437, 0.1722, 0.3371]], "relaxed_in": "r²SCAN+U+rVV10 (U = 2.3 eV on Co)", "starting_structure": "a guess, made by putting other elements into another crystal's structure, with its cell estimated from like compounds, by learned potentials and a fit to DFT's volumes"}, "ground_state": {"method": "r²SCAN+U+rVV10", "program": "dft", "energy_above_hull_meV_per_atom": 92, "magnetic_order": "antiferromagnetic"}, "notes_on_the_results": {"notes": ["In the calculated order, spins are opposed in 2/3 of the Cm2–Co pairs at 2.62 Å and in 2/3 of the Cm2–Cm2 pairs at 3.68 Å. An element's sites are numbered as they come in the structure. The real crystal's pattern can be another.", "It isn't an altermagnet, since a translation takes one spin's atoms to the other's, which makes the two spins' bands the same at every k-point. None of the orders that were searched is one.", "The remaining notes are on the crystal's structure and ground state.", "The lowest calculated mixture of competing phases rests on the fitted energy of Co, with which that metal's compounds are usually off by 0.1 eV for each of its atoms, and seldom by over 0.3. Alloys and other metal-rich compounds of Co are left out in r²SCAN+U+rVV10, and one of them might lower the mixture.", "In its magnetic order, a distortion strains the crystal by up to 0.3% and shifts atoms by up to 0.05 Å, which is averaged out in the structure that is given."]}}